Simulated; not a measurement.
{"material": "amorphous As₁₈P₉Se₅₂Te₂₁", "nominal_atomic_percent": {"As": 18.0, "P": 9.0, "Se": 52.0, "Te": 21.0}, "how_its_cells_were_made": "A learned potential (a NEP) cooled 6 melts of about 100 atoms (starting temperature 1200 K) at 0.7 K/ps, under 0.3 GPa, and another, PET-MAD, annealed them. VASP, in r²SCAN+rVV10 without spin, then relaxed each glass's atoms and volume at 0 K. The melts were cooled under a load, which was chosen to bring six trial glasses near their measured densities. So fast a quench leaves more disorder than a real glass has, and the composition may really crystallise or unmix.", "cell": "Number 4 of 6. One cell's values scatter about the glass's.", "atoms_in_the_cell": {"As": 19, "P": 9, "Se": 54, "Te": 22}, "structure": {"method": "A learned potential's quench, last relaxed in r²SCAN+rVV10 by our DFT code.", "cubic_cell_side_angstrom": 14.697, "positions_angstrom": {"As": [[9.12, 3.03, 7.14], [9.55, 8.01, 5.95], [2.85, 12.09, 7.54], [2.45, 0.93, 7.72], [9.27, 11.44, 4.72], [13.96, 11.06, 0.95], [8.21, 7.86, 14.26], [5.48, 9.79, 13.9], [4.5, 5.27, 4.35], [1.39, 9.89, 10.96], [7.74, 6.65, 7.0], [3.71, 9.07, 10.64], [1.32, 7.25, 8.12], [11.94, 7.75, 9.09], [13.8, 8.31, 3.77], [5.73, 13.07, 9.59], [1.18, 3.39, 12.92], [11.77, 1.62, 5.49], [13.59, 1.68, 2.25]], "P": [[1.6, 3.3, 3.21], [9.6, 3.29, 10.54], [7.99, 14.64, 1.64], [14.49, 12.74, 12.62], [0.18, 13.1, 0.11], [10.02, 12.8, 0.06], [1.99, 10.55, 3.15], [4.27, 6.47, 6.4], [10.44, 7.94, 2.49]], "Se": [[4.07, 8.14, 12.84], [3.48, 2.69, 13.48], [0.22, 0.76, 6.68], [2.2, 12.82, 3.38], [1.44, 9.94, 1.1], [10.43, 4.38, 8.72], [12.92, 0.31, 10.06], [1.46, 5.78, 12.98], [3.75, 14.55, 6.01], [10.33, 12.41, 12.56], [10.75, 0.83, 3.43], [0.24, 10.33, 4.61], [1.4, 1.3, 2.24], [7.96, 2.1, 9.69], [7.87, 12.44, 0.94], [11.38, 9.69, 10.46], [9.65, 0.37, 0.11], [2.67, 4.34, 1.54], [3.07, 3.31, 4.91], [13.47, 7.18, 5.83], [10.23, 0.9, 7.22], [1.9, 11.91, 12.19], [12.69, 9.09, 7.19], [5.14, 11.9, 11.62], [2.63, 7.99, 6.22], [5.11, 11.34, 8.06], [8.08, 12.63, 9.37], [13.37, 10.04, 13.57], [6.81, 2.06, 4.73], [6.18, 8.1, 0.83], [1.25, 4.9, 7.4], [8.8, 5.0, 11.85], [7.81, 7.77, 9.15], [11.69, 9.53, 3.56], [3.01, 6.86, 9.85], [9.72, 9.33, 0.81], [10.77, 3.81, 5.35], [2.36, 13.75, 9.24], [11.25, 12.49, 5.61], [14.32, 3.97, 3.76], [14.43, 13.22, 6.65], [5.99, 7.9, 5.91], [7.78, 13.29, 5.04], [11.01, 2.33, 11.83], [8.69, 10.16, 6.72], [3.83, 9.49, 3.51], [1.29, 10.42, 8.59], [13.09, 14.45, 0.5], [8.52, 7.9, 3.78], [7.61, 9.66, 12.76], [12.69, 2.91, 0.38], [6.17, 1.19, 0.76], [7.4, 4.68, 0.73], [13.81, 7.21, 10.57]], "Te": [[5.83, 11.71, 4.35], [2.97, 0.18, 13.94], [2.92, 6.62, 2.73], [11.32, 11.44, 8.64], [13.79, 12.74, 9.24], [12.07, 13.33, 3.31], [1.67, 3.4, 10.33], [13.32, 4.69, 10.63], [4.5, 12.95, 2.25], [12.61, 7.72, 14.43], [6.81, 5.9, 10.55], [0.23, 0.38, 11.74], [13.49, 4.38, 7.85], [11.57, 4.92, 1.51], [6.01, 1.07, 6.78], [4.46, 2.8, 10.63], [9.1, 14.21, 11.12], [7.24, 2.77, 13.74], [0.18, 6.36, 0.43], [9.13, 3.97, 2.46], [5.49, 13.88, 13.23], [4.95, 3.42, 7.91]]}}, "density": {"method": "The volume that VASP's r²SCAN+rVV10 gave after the learned potential's quench.", "known_error": "It was about 4% under the measured density in 32 chalcogenide glasses and films.", "g_per_cm3": 4.59}, "thermal_conductivity": {"method": "Calculated by the harmonic theory of Allen and Feldman, in r²SCAN+rVV10 without spin, by our plane-wave PAW DFT code. That relaxed the cell's atoms again at its volume, to 0.003 eV/Å, and found its force constants by perturbation theory, at 300 eV and Γ. They were interpolated to 4×4×4 wavevectors, with the long-ranged forces of the Born charges. A mode's diffusivity sums its couplings to the others by the heat flux, and we gave that sum's delta function a Gaussian's standard deviation of 0.34 meV, which is four spacings of the lower half of the modes. The modes have Bose–Einstein statistics, and the structure is frozen at every temperature. Anharmonicity, the long free paths of sound waves, any electrons' heat and a film's interfaces are left out.", "known_error": "It usually reads low, and it failed its check on changes. For about 35 chalcogenide glasses and films at room temperature, it gave a median of about 0.75 of the measured value, and 0.6 to 1.15 for eight in ten. Most bulk selenides read about 0.7, as did Ge₂Sb₂Te₅, the best-measured film, while one laboratory's films and two Te-rich glasses mostly read high. It followed the changes among bulk Ge–Ga–Se glasses, but among like tellurides it did worse than assuming none. Other temperatures are unchecked, and many such glasses soften or crystallise below 600 K.", "at_300_k_w_per_m_k": 0.136, "along_x_y_and_z_at_300_k_w_per_m_k": [0.143, 0.13, 0.134], "by_temperature_w_per_m_k": {"100 K": 0.126, "150 K": 0.132, "200 K": 0.134, "250 K": 0.135, "300 K": 0.136, "400 K": 0.137, "500 K": 0.137, "600 K": 0.137}}, "dielectric_response": {"method": "Perturbation theory in r²SCAN+rVV10 by our DFT code, on one shifted k-point, with the ions' part from the harmonic modes at Γ. One soft mode can dominate that part in a cell.", "known_error": "These weren't checked against measurements, and defect levels in a quenched cell's gap can inflate them. In 99 chalcogenide cells the electronic constant was a median 6% above that of a method in VASP, and the static one 9%.", "electronic_dielectric_constant": 9.61, "static_dielectric_constant": 14.8, "mean_born_charges_e": {"As": 1.62, "P": 1.26, "Se": -1.15, "Te": 0.9}}, "run_times": ["r²SCAN+rVV10 relaxation, perturbation theory with a field and Allen–Feldman sums in our DFT code (104 atoms): 3,020 s on 16 vCPUs (AMD EPYC)."]}